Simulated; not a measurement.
{"formula": "KGdZnS3", "space_group": "Cmcm", "property": "magnetic ground state among collinear orders", "method": {"name": "r²SCAN+rVV10", "program": "dft", "known_error": "On compounds whose moments are Gd's in our tests, it told rightly whether a magnet has a net moment or is an antiferromagnet in 74 of 88, and gave a net moment to 14 of the 68 antiferromagnets. Its competing phases and elements may have used any of our builds. Put on one zero, their energies agreed within 0.13 meV per atom in nine of ten, but about one magnetic run in fifty ended in another state."}, "notes": ["The moments are spins alone, and a site's is that within a sphere whose radius is about 0.4 of its atom's shortest bond.", "The gap in r²SCAN+rVV10 is typically 20 to 30% too narrow, by our tests."], "caution": "Some of these results are doubtful; see the notes after them.", "values": {"magnetic_order": "antiferromagnetic", "kind_of_order_is_decided_in_this_method": true, "net_moment_μB_per_formula_unit": 0.0, "site_moments_μB": {"Gd": [6.96, -6.96]}, "list_of_orders": [{"order": "the ground state's order (spins opposed in all of the Gd–Gd pairs at 3.99 Å, all at 5.30 Å and half at 7.21 Å)", "energy_meV_per_magnetic_atom": -2.5}, {"order": "spins opposed in all of the Gd–Gd pairs at 3.99 Å, half at 5.30 Å and half at 7.21 Å", "energy_meV_per_magnetic_atom": -2.0}, {"order": "spins opposed in all of the Gd–Gd pairs at 3.99 Å, none at 5.30 Å and half at 7.21 Å", "energy_meV_per_magnetic_atom": -1.5}, {"order": "spins opposed in none of the Gd–Gd pairs at 3.99 Å, all at 5.30 Å and all at 7.21 Å", "energy_meV_per_magnetic_atom": -1.0}, {"order": "parallel spins", "energy_meV_per_magnetic_atom": 0}]}, "structure": {"cell": {"a": 3.99, "b": 13.849, "c": 10.603}, "sites": [["K", "4c", 0, 0.2564, 0.25], ["Gd", "4a", 0, 0, 0], ["Zn", "4c", 0, 0.5383, 0.25], ["S", "4c", 0, 0.9377, 0.25], ["S", "8f", 0, 0.3727, 0.5676]], "relaxed_in": "r²SCAN+rVV10", "starting_structure": "a calculated one from the Alexandria database"}, "ground_state": {"method": "r²SCAN+rVV10", "program": "dft", "energy_above_hull_meV_per_atom": 35}, "notes_on_the_results": {"notes": ["By their coarse meshes of k-points, the list's energies can be several meV off.", "Spins are opposed in all of the Gd–Gd pairs at 3.99 Å and in all at 5.30 Å. The spins form alternating (112) layers, 3.1 Å apart. The pairs that S bridges at over 140° are Gd–S–Gd at 5.30 Å (144°), all opposed.", "This is the lowest state found from nine collinear starts. The list's distances and energies, per Gd, are from rougher runs with fewer k-points, on the structure relaxed from parallel spins. With the full k-points, and relaxed only where that promised a gain, this state lies 2.4 meV per Gd below parallel spins. Relaxing this order promised next to no gain, so its structure is the one to which the parallel start relaxed. The list leaves out further states, from −1.0 up."]}}